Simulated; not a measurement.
{"formula": "SrSiF", "space_group": "R-3m", "property": "elastic stiffness", "method": {"name": "r²SCAN, from the stresses under strains of about 1% with the atoms relaxed, at 0 K", "program": "dft", "known_error": "In our tests of r²SCAN on semiconductors and insulators without moments, the bulk modulus was typically 6% from the measured one (167 crystals), and the shear modulus 4%, mostly too high (57)."}, "notes": ["The constants are the independent ones, in Voigt's notation, with x along a and y in the plane of a and b.", "The first three moduli are a polycrystal's, as Hill's means of Reuss's and Voigt's bounds, and they give the sound speeds and the Debye temperature. The hydrostatic bulk modulus is a single crystal's, in the limit of zero pressure. The minimum conductivity is Cahill's estimate of what vibrations alone would carry in the same solid fully disordered, at high temperature, and isn't the crystal's.", "An elastically stable crystal can still have unstable vibrations."], "structure": {"cell": {"a": 3.997, "c": 26.11}, "sites": [["Sr", "6c", 0, 0, 0.1009], ["Si", "6c", 0, 0, 0.3498], ["F", "6c", 0, 0, 0.1975]], "relaxed_in": "r²SCAN", "starting_structure": "a calculated one from the Alexandria database"}, "values": {"bulk_modulus_GPa": 65.1, "shear_modulus_GPa": 41.8, "young_modulus_GPa": 103, "poisson_ratio": 0.24, "elastically_stable": true, "elastic_constants_GPa": {"C11": 129, "C12": 45.1, "C13": 33.9, "C33": 106, "C44": 44.2, "C14": 9.9}, "density_g_per_cm3": 3.71, "hydrostatic_bulk_modulus_GPa": 64.6, "bulk_modulus_bounds_GPa": [64.6, 65.5], "shear_modulus_bounds_GPa": [40.9, 42.8], "universal_anisotropy_index": 0.25, "bulk_over_shear_modulus": 1.55, "young_moduli_along_x_y_z_GPa": [104, 104, 93.1], "linear_compressibilities_along_x_y_z_per_TPa": [4.47, 4.47, 6.56], "longitudinal_sound_speed_km_per_s": 5.7, "transverse_sound_speed_km_per_s": 3.36, "mean_sound_speed_km_per_s": 3.72, "debye_temperature_K": 407, "minimum_lattice_thermal_conductivity_W_per_m_K": 0.94}, "ground_state": {"method": "r²SCAN", "program": "dft", "energy_above_hull_meV_per_atom": 42, "magnetic_order": "none"}, "notes_on_the_results": {"notes": ["The remaining notes are on the crystal's structure and ground state.", "At its size, the gap in r²SCAN is typically 20 to 40% too narrow, by our tests, and can be under half the real one."]}, "run_times": {"this_property": ["r²SCAN relaxation in a fixed cell for the elastic constants, 4 runs (6 atoms, 512 k-points, 4 steps): 10 to 14 s each on 16 vCPUs (AMD EPYC), summing to 46 s."]}}